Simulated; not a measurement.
{"subject": "Diffusion of W in place of Ni, with one Ni vacancy, along the coincidence interface of NiAl(110) with O-terminated α-quartz SiO2(0001)", "series": ["Vacancies, alone or with a guest, diffusing along the coincidence interface of NiAl(110) with O-terminated α-quartz SiO2(0001), in which the moving element changes", "Diffusion of W in place of Ni, with one Ni vacancy, along interfaces of NiAl (CsCl type), in which the liner or cap changes"], "method": "Plane-wave PAW r²SCAN, at a cutoff of 540 eV, with no spin–orbit coupling, zero-point energy, tunnelling or entropy. The periodic cell has 320 sites and one defect, 8.6 Å from its images. Its size is fixed, as are the atoms at its second interface, 12.1 Å away through the NiAl and 10.9 Å on the other side. The perfect crystal's cell has 128 sites, and meshes that are about as dense. The perfect crystal's lowest form was also relaxed in r²SCAN in a cell of 432 sites. That changes its lowest energy by -0.11 eV in r²SCAN, and the segregation energies count from there. PBEsol and RPBE take r²SCAN's change. The perfect crystal's barriers are still the smaller cell's. A learned potential proposed the defect's forms and the hops between them, some of several atoms at once, from 4.5 Å into the NiAl, where heights are negative, to 1.0 Å beyond the interface. The guest wasn't tried on the sites of the SiO2 or inside that, where it may lie lower. An optimiser of ours then relaxed on r²SCAN's forces the forms that might be lowest, and the forms and saddles of the lowest routes, aiming at 0.03 eV/Å, on 2 k-points and with a Gaussian smearing of 0.25 eV. Those runs had no spin. It passed by those of the host's hops that the potential, corrected by the case's DFT results, put about 0.3 eV or more under their route's top. For some lesser hop it found only a path that stays under the route's top, and no saddle. Hops in which atoms pass from site to site in a ring round the cell, or that take an antisite about half its width from the rest of the defect, were left out. Each relaxed hop was traced from end to end, in steps that move no atom by more than about 1 Å, so a short one may have no points but its ends and its top. No frequencies were calculated. Each energy is a single point on 14 k-points, with a search for lower electronic states, extrapolated from a smearing of 0.15 eV. There the program solves a few k-points and interpolates to the rest, and the search's trials take a coarser mesh. The other methods are such single points on r²SCAN's deciding structures, on 14 k-points, scaled to their own volume of NiAl: PBEsol (510 eV, lengths × 0.9993) and RPBE (510 eV, lengths × 1.0186). Lengths, charges and moments are r²SCAN's. A route is a chain of hops that carries W on without end, at least partly along the named direction, and its migration barrier is its highest point over that defect's lowest form. A guest and its vacancy or extra atom travel together, within about half the cell's width, so routes on which they part are left out. Of the host's atoms only Ni was sent from site to site, so forms and routes with antisites weren't sought, though any that turned up count. They could raise or lower the barrier. Each migration barrier counts from the lowest state in its own cell, so where the interface binds the mover it can have a higher one than the crystal and still carry more.", "known_errors": "In random cases without a gap, a second search, twice as hard and on another potential, changed the easiest direction's value by 0.03 eV on average (2% of the mean value), and by over 0.1 eV in 4 of 32, and the other direction's by 0.02 eV on average (1% of the mean value), and by over 0.1 eV in 3 of 32. In tests, mostly of metals' grain boundaries, a new search in a cell of about twice the area changed the easiest direction's value by 0.15 eV on average (8% of the mean value), and by over 0.1 eV in 7 of 12, and the other direction's by 0.13 eV on average (6% of the mean value), and by over 0.1 eV in 3 of 11. One ordered boundary or interface at 0 K isn't a real one, which is more disordered and has many routes. ", "lab_check": "This sort missed its lab check, of activation energies along wires' interfaces. Differences between liners or caps were off by 0.39 eV, or 128% of their measured size. Real liners and caps are often amorphous, and ours are crystals.", "clean_interface": {"method": "r²SCAN", "surface_cells_of_wire_and_partner": [15, 8], "angle_between_their_shortest_lattice_vectors_deg": 30.0, "wire_strain_percent": 0, "partner_principal_strains_percent": [2.9, 0.8], "wire_thickness_A": 12.1, "partner_thickness_A": 10.9, "wire_atoms_in_a_full_layer": 30, "wire_atoms_added_at_the_interface": 4, "wires_outer_layers": [{"atoms": 5, "spacing_from_the_partners_first_layer_A": 0.46}, {"atoms": 29, "spacing_from_the_partners_first_layer_A": 2.39}], "pairs_across_the_interface": {"Al-O": {"shortest_A": 1.72, "within_2.24_A": {"pairs_per_nm2": 14.4, "mean_A": 1.88}}, "Al-Si": {"shortest_A": 2.82}, "Ni-O": {"shortest_A": 2.18, "within_2.28_A": {"pairs_per_nm2": 1.1, "mean_A": 2.21}}, "Ni-Si": {"shortest_A": 3.21}}, "work_of_separation_J_m2": 5.68, "parted_face": "The faces keep the interface's own arrangement or number of atoms, so they aren't both perfect.", "work_of_adhesion_against_a_perfect_face_J_m2": 5.0, "work_of_parting_one_layer_within_the_wire_J_m2": 3.37, "bonds_that_the_partners_bare_face_formed_A": {"O-O": [1.44, 1.61, 1.61, 1.61, 1.61, 1.62, 1.62]}, "partner": "Every layer of it has distorted, by 0.31 to 1.19 Å.", "found_by": "learned potentials' searches over translations and the number of the wire's formula units, with the lowest forms relaxed in r²SCAN. The orientation and termination were chosen, and the interface was kept sharp.", "antisites": "The clean interface already has Ni on sites of the crystal's Al (1.3 to 1.6 Å from the plane). Sites here are named by their atoms in the clean cell. So a guest or vacancy in such an atom's place is really on the other sublattice, and its binding includes that antisite's removal, while the other element in its place restores the crystal's order."}, "doubts": ["Some of these results are doubtful; see the notes after them."], "in_the_perfect_crystal": [{"defect": "W in place of Ni, with one Ni vacancy", "searched": {"PET-MAD": {"starts": 20, "forms": 4, "paths": 13}, "r²SCAN": {"forms": 2, "paths": 2}}, "forms": [{"form": "A", "W": {"neighbours_A": {"Al": [2.56, 2.56, 2.56, 2.56, 2.56, 2.56, 2.57, 2.57], "Ni": [2.88, 2.88, 2.89, 2.89, 2.91, 2.91]}, "next_atom_beyond_those_A": 4.06, "Voronoi_volume_A3": 12.7, "from_the_nearest_Ni_site_A": 0.03, "Bader_charge_e": -3.27}, "emptiest_Ni_site_before_it_was_emptied": {"neighbours_A": {"Al": [2.48, 2.48, 2.48, 2.48, 2.48, 2.48, 2.48, 2.48], "Ni": [2.86, 2.86, 2.86, 2.86, 2.86, 2.86]}, "next_atom_beyond_those_A": 4.05, "Voronoi_volume_A3": 11.7}, "nearest_atom_to_that_site_now_A": 2.39, "W_to_that_A": 4.02, "over_the_lowest_form_eV": {"r²SCAN": 0.0}}, {"form": "B", "W": {"neighbours_A": {"Al": [2.55, 2.55, 2.55, 2.55, 2.55, 2.55, 2.55, 2.55], "Ni": [2.84, 2.88, 2.88, 2.89, 2.89]}, "next_atom_beyond_those_A": 4.05, "Voronoi_volume_A3": 12.8, "from_the_nearest_Ni_site_A": 0.05, "Bader_charge_e": -3.68}, "emptiest_Ni_site_before_it_was_emptied": {"neighbours_A": {"Al": [2.48, 2.48, 2.48, 2.48, 2.48, 2.48, 2.48, 2.48], "Ni": [2.86, 2.86, 2.86, 2.86, 2.86, 2.86]}, "next_atom_beyond_those_A": 4.05, "Voronoi_volume_A3": 11.7}, "nearest_atom_to_that_site_now_A": 2.43, "W_to_that_A": 2.92, "over_the_lowest_form_eV": {"r²SCAN": 0.37}}], "main_hops": [{"hop": 1, "between_forms": ["B", "B"], "atoms_that_move_A": [["W", 2.97]], "W_at_the_top": {"neighbours_A": {"Al": [2.44, 2.44, 2.44, 2.44]}, "next_atom_beyond_those_A": 3.16, "Voronoi_volume_A3": 16.5}, "top_over_its_two_ends_eV": {"r²SCAN": [2.27, 2.27]}, "top_over_the_lowest_form_eV": {"r²SCAN": 2.63}}, {"hop": 2, "between_forms": ["A", "B"], "atoms_that_move_A": [["Ni", 2.98]], "Ni_at_the_top": {"neighbours_A": {"Al": [2.21, 2.23, 2.3, 2.32]}, "next_atom_beyond_those_A": 2.95, "Voronoi_volume_A3": 15.4}, "top_over_its_two_ends_eV": {"r²SCAN": [2.72, 2.36]}, "top_over_the_lowest_form_eV": {"r²SCAN": 2.72}}], "lowest_route_in_any_direction": {"hops_in_a_repeat": 5, "repeat_A": 2.86, "highest_hop": 2, "migration_barrier_eV": {"r²SCAN": 2.72, "PBEsol": 2.59, "RPBE": 2.33}}}], "at_the_interface": [{"defect": "W in place of Ni, with one Ni vacancy", "searched": {"PET-MAD": {"starts": 292, "forms": 354, "paths": 414}, "r²SCAN": {"forms": 67, "paths": 25, "further_tops_looked_at": 31}}, "forms": [{"form": "A", "W": {"height_A": -1.14, "neighbours_A": {"O": [2.11], "Ni": [2.38, 2.76], "Al": [2.57, 2.62, 2.66, 2.7, 2.72]}, "next_atom_beyond_those_A": 2.88, "Voronoi_volume_A3": 13.4, "from_the_nearest_Ni_site_A": 0.25}, "emptiest_Ni_site_before_it_was_emptied": {"height_A": -1.55, "neighbours_A": {"Al": [2.29, 2.31, 2.48, 2.52, 2.61], "Ni": [2.48, 2.59, 2.74]}, "next_atom_beyond_those_A": 2.88, "Voronoi_volume_A3": 14.7}, "nearest_atom_to_that_site_now_A": 2.12, "W_to_that_A": 8.14, "over_the_lowest_form_eV": {"r²SCAN": 0.0}}, {"form": "B", "W": {"height_A": -1.19, "neighbours_A": {"O": [2.22], "Al": [2.54, 2.58, 2.61, 2.65, 2.65, 2.81], "Ni": [2.54, 2.76, 2.92, 2.94, 3.01]}, "next_atom_beyond_those_A": 3.35, "Voronoi_volume_A3": 13.5, "from_the_nearest_Ni_site_A": 0.2, "Bader_charge_e": -1.48}, "emptiest_Ni_site_before_it_was_emptied": {"height_A": -1.35, "neighbours_A": {"O": [2.18], "Al": [2.42, 2.42, 2.45, 2.45, 2.6], "Ni": [2.54, 2.74, 2.74]}, "next_atom_beyond_those_A": 2.9, "Voronoi_volume_A3": 12.1}, "nearest_atom_to_that_site_now_A": 1.76, "W_to_that_A": 4.08, "over_the_lowest_form_eV": {"r²SCAN": 1.1}}, {"form": "C", "W": {"height_A": -3.16, "neighbours_A": {"Al": [2.52, 2.57, 2.6, 2.61, 2.67, 2.68, 2.76, 3.09], "Ni": [2.61, 2.62, 2.94, 3.01, 3.1]}, "next_atom_beyond_those_A": 3.47, "Voronoi_volume_A3": 14.3, "from_the_nearest_Ni_site_A": 0.25}, "emptiest_Ni_site_before_it_was_emptied": {"height_A": -1.39, "neighbours_A": {"O": [2.24], "Al": [2.38, 2.42, 2.42, 2.52, 2.64, 2.71], "Ni": [2.67, 2.75]}, "next_atom_beyond_those_A": 2.9, "Voronoi_volume_A3": 13.5}, "nearest_atom_to_that_site_now_A": 2.3, "W_to_that_A": 2.87, "over_the_lowest_form_eV": {"r²SCAN": 1.17}}, {"form": "D", "W": {"height_A": -1.53, "neighbours_A": {"Ni": [2.44, 2.45, 2.45, 2.46, 2.55], "Al": [2.63, 2.67, 2.77, 2.8, 2.85, 2.94]}, "next_atom_beyond_those_A": 3.65, "Voronoi_volume_A3": 13.9, "from_the_nearest_Ni_site_A": 0.21}, "emptiest_Ni_site_before_it_was_emptied": {"height_A": -1.7, "neighbours_A": {"Al": [2.33, 2.36, 2.39, 2.44, 2.44], "Ni": [2.43, 2.48, 2.57, 2.72, 2.8]}, "next_atom_beyond_those_A": 2.93, "Voronoi_volume_A3": 11.9}, "nearest_atom_to_that_site_now_A": 2.18, "W_to_that_A": 2.52, "over_the_lowest_form_eV": {"r²SCAN": 1.47}}, {"form": "E", "W": {"height_A": -1.2, "neighbours_A": {"O": [2.22], "Al": [2.57, 2.59, 2.61, 2.64, 2.71, 2.82], "Ni": [2.57, 2.75, 2.86, 2.98, 3.06]}, "next_atom_beyond_those_A": 3.37, "Voronoi_volume_A3": 13.8, "from_the_nearest_Ni_site_A": 0.15, "Bader_charge_e": -1.32}, "emptiest_Ni_site_before_it_was_emptied": {"height_A": -3.35, "neighbours_A": {"Al": [2.4, 2.43, 2.45, 2.46, 2.49, 2.55, 2.56, 2.69], "Ni": [2.74, 2.78, 2.82, 2.82, 2.83, 3.01]}, "next_atom_beyond_those_A": 3.88, "Voronoi_volume_A3": 11.8}, "nearest_atom_to_that_site_now_A": 2.13, "W_to_that_A": 4.03, "over_the_lowest_form_eV": {"r²SCAN": 1.57}}, {"form": "F", "W": {"height_A": -1.11, "neighbours_A": {"O": [2.15], "Ni": [2.47, 2.8], "Al": [2.55, 2.59, 2.59, 2.69, 2.71, 2.82]}, "next_atom_beyond_those_A": 2.95, "Voronoi_volume_A3": 13.8, "from_the_nearest_Ni_site_A": 0.26, "Bader_charge_e": -1.38}, "emptiest_Ni_site_before_it_was_emptied": {"height_A": -1.49, "neighbours_A": {"Al": [2.36, 2.36, 2.41, 2.46, 2.47, 2.51], "Ni": [2.52, 2.72, 2.74, 2.82, 2.83]}, "next_atom_beyond_those_A": 3.18, "Voronoi_volume_A3": 12.4}, "nearest_atom_to_that_site_now_A": 2.24, "W_to_that_A": 2.84, "over_the_lowest_form_eV": {"r²SCAN": 1.92}}, {"form": "G", "W": {"height_A": -1.22, "neighbours_A": {"O": [2.27], "Ni": [2.49, 2.53, 2.93, 2.99], "Al": [2.58, 2.6, 2.6, 2.6, 2.63, 2.7]}, "next_atom_beyond_those_A": 3.47, "Voronoi_volume_A3": 13.4, "from_the_nearest_Ni_site_A": 0.31, "Bader_charge_e": -1.69}, "emptiest_Ni_site_before_it_was_emptied": {"height_A": -1.33, "neighbours_A": {"Al": [2.41, 2.41, 2.43, 2.45, 2.56, 2.77], "O": [2.46], "Ni": [2.62, 2.73, 2.83, 2.93, 3.05]}, "next_atom_beyond_those_A": 3.35, "Voronoi_volume_A3": 12.8}, "nearest_atom_to_that_site_now_A": 2.32, "W_to_that_A": 2.96, "over_the_lowest_form_eV": {"r²SCAN": 2.03}}, {"form": "H", "W": {"height_A": -3.05, "neighbours_A": {"Al": [2.53, 2.55, 2.6, 2.63, 2.65, 2.66, 2.8, 2.89], "Ni": [2.65, 2.7, 2.94, 3.06]}, "next_atom_beyond_those_A": 3.18, "Voronoi_volume_A3": 14.3, "from_the_nearest_Ni_site_A": 0.28}, "emptiest_Ni_site_before_it_was_emptied": {"height_A": -3.46, "neighbours_A": {"Al": [2.41, 2.43, 2.45, 2.46, 2.51, 2.51, 2.61], "Ni": [2.41, 2.62, 2.72, 2.78, 2.86, 3.11]}, "next_atom_beyond_those_A": 3.91, "Voronoi_volume_A3": 11.6}, "nearest_atom_to_that_site_now_A": 2.03, "W_to_that_A": 2.6, "over_the_lowest_form_eV": {"r²SCAN": 2.04}}, {"form": "I", "W": {"height_A": -1.42, "neighbours_A": {"O": [2.44], "Ni": [2.48, 2.62, 2.73, 2.89, 2.9], "Al": [2.57, 2.61, 2.68, 2.68, 2.73]}, "next_atom_beyond_those_A": 3.34, "Voronoi_volume_A3": 15.5, "from_the_nearest_Ni_site_A": 0.31, "Bader_charge_e": -0.86}, "emptiest_Ni_site_before_it_was_emptied": {"height_A": -1.33, "neighbours_A": {"Al": [2.41, 2.64, 2.67, 2.81, 2.87, 2.95], "Ni": [2.43, 2.48, 2.52, 2.52, 2.56, 2.62]}, "next_atom_beyond_those_A": 3.35, "Voronoi_volume_A3": 13.0}, "nearest_atom_to_that_site_now_A": 2.38, "W_to_that_A": 2.47, "host_atoms_well_off_their_sites": 1, "over_the_lowest_form_eV": {"r²SCAN": 2.48}}], "main_hops": [{"hop": 1, "between_forms": ["I", "D"], "atoms_that_move_A": [["W", 2.54], ["Al", 1.02]], "W_at_the_top": {"height_A": -1.46, "neighbours_A": {"Ni": [2.4, 2.44, 2.67, 2.97], "Al": [2.5, 2.7, 2.74, 2.97]}, "next_atom_beyond_those_A": 3.14, "Voronoi_volume_A3": 17.3, "moment_muB": 0.61}, "top_over_its_two_ends_eV": {"r²SCAN": [0.64, 1.65]}, "top_over_the_lowest_form_eV": {"r²SCAN": 3.12}}, {"hop": 2, "between_forms": ["H", "C"], "atoms_that_move_A": [["Ni", 3.99]], "Ni_at_the_top": {"height_A": -1.47, "neighbours_A": {"O": [2.02], "Al": [2.22, 2.34], "W": [2.42]}, "next_atom_beyond_those_A": 2.75, "Voronoi_volume_A3": 15.6}, "top_over_its_two_ends_eV": {"r²SCAN": [1.19, 2.06]}, "top_over_the_lowest_form_eV": {"r²SCAN": 3.23}}, {"hop": 3, "between_forms": ["F", "G"], "atoms_that_move_A": [["W", 2.95], ["O", 0.91], ["O", 0.84]], "W_at_the_top": {"height_A": -1.2, "neighbours_A": {"Ni": [2.24], "O": [2.35], "Al": [2.49, 2.52, 2.67]}, "next_atom_beyond_those_A": 2.88, "Voronoi_volume_A3": 16.2, "Bader_charge_e": -1.19}, "top": "A saddle that converged only to 0.23 eV/Å.", "top_over_its_two_ends_eV": {"r²SCAN": [2.35, 2.24]}, "top_over_the_lowest_form_eV": {"r²SCAN": 4.27}}, {"hop": 4, "between_forms": ["B", "E"], "atoms_that_move_A": [["Ni", 3.93]], "Ni_at_the_top": {"height_A": -1.75, "neighbours_A": {"Al": [2.17, 2.42, 2.59, 2.69], "Ni": [2.37, 2.54, 2.65], "W": [2.57]}, "next_atom_beyond_those_A": 3.07, "Voronoi_volume_A3": 14.7}, "top_over_its_two_ends_eV": {"r²SCAN": [3.23, 2.76]}, "top_over_the_lowest_form_eV": {"r²SCAN": 4.33}}], "lowest_route_along_[001]": {"hops_in_a_repeat": 28, "repeat_A": {"[001]": 8.59, "[1-10]": 0.0}, "highest_hop": 2, "migration_barrier_eV": {"r²SCAN": 3.23, "PBEsol": 3.25, "RPBE": 2.81}}, "lowest_route_along_[1-10]": {"hops_in_a_repeat": 41, "repeat_A": {"[001]": 0.0, "[1-10]": 20.25}, "highest_hop": 4, "migration_barrier_eV": {"r²SCAN": 4.33, "PBEsol": 4.17, "RPBE": 4.12}}}], "result": {"in the perfect crystal": {"migration_barrier_eV": {"r²SCAN": 2.72, "PBEsol": 2.59, "RPBE": 2.33}}, "along [001]": {"migration_barrier_eV": {"r²SCAN": 3.23, "PBEsol": 3.25, "RPBE": 2.81}}, "along [1-10]": {"migration_barrier_eV": {"r²SCAN": 4.33, "PBEsol": 4.17, "RPBE": 4.12}}, "segregation_energy_eV_negative_if_bound": {"r²SCAN": -2.29, "PBEsol": -2.12, "RPBE": -1.99}, "with_the_segregation_energy_counted": {"about": "That difference plus the segregation energy is the change in the activation energy of the flux that this defect carries, while it's dilute and in equilibrium with the perfect crystal. A strongly bound one soon fills its sites, and then gains less. Another defect may carry more.", "easiest_direction_less_the_perfect_crystal_eV": {"r²SCAN": -1.79}}, "log10_rates": {"about": "The common logarithm of (kT/h) exp(−E/kT), per second, with that migration barrier as E. The prefactor is assumed, and entropies and correlation are left out, so it may be off by a few powers of ten. It's for a defect that is already there.", "at_100_C": {"easiest direction": {"r²SCAN": -30.7, "PBEsol": -31.0, "RPBE": -25.1, "spread": 5.9}, "perfect crystal": {"r²SCAN": -23.8, "PBEsol": -22.1, "RPBE": -18.6, "spread": 5.2}}, "at_400_C": {"easiest direction": {"r²SCAN": -11.0, "PBEsol": -11.2, "RPBE": -7.9, "spread": 3.3}, "perfect crystal": {"r²SCAN": -7.2, "PBEsol": -6.2, "RPBE": -4.3, "spread": 2.9}}}}, "structures": {"of": "W in place of Ni, with one Ni vacancy, at the interface, relaxed in r²SCAN", "cell_A": [[8.5906, 0.0, 0.0], [0.0, 20.2483, 0.0], [-0.2055, -1.1179, 22.9978]], "interface_at_z_A": 11.5, "symbols": "Al Al Al Al Al Al Al Al Al Al Al Al Al Al Al Si Si Si Si Si Si Si Si O O O O O O O O O O O O O O O O Ni Ni Ni Ni Ni Ni Ni Ni Ni Ni Ni Ni Ni Ni Ni Al Al Al Al Al Al Al Al Al Al Al Al Al Al Al Al Al Al Al Al Al Al Al Al Al Al Al Al Al Al Al Al Al Al Al Al Al Al Al Al Al Al Al Al Al Al Al Al Al Al Al Al Al Al Al Al Al Al Al Al Al Al Al Al Al Al Al Al Al Al Al Al Al Al Al O O O O O O O O O O O O O O O O Si Si Si Si Si Si Si Si O O O O O O O O O O O O O O O O Si Si Si Si Si Si Si Si O O O O O O O O O O O O O O O O Si Si Si Si Si Si Si Si O O O O O O O O O O O O O O O O Si Si Si Si Si Si Si Si O O O O O O O O O O O O O O O O Al Al Ni Ni Ni Ni Ni Ni Ni Ni Ni Ni Ni Ni Ni Ni Ni Ni Ni Ni Ni Ni Ni Ni Ni Ni Ni Ni Ni Ni Ni Ni Ni Ni Ni Ni Ni Ni Ni Ni Ni Ni Ni Ni Ni Ni Ni Ni Ni Ni Ni Ni Ni Ni Ni Ni Ni Ni Ni Ni Ni Ni Ni Ni Ni Ni Ni Ni Ni Ni Ni Ni Ni Ni Ni Ni Ni W", "lowest_form_A": [[0.32, 1.73, 0.01], [-0.1, 4.44, 22.55], [0.33, 8.46, 22.94], [0.19, 12.48, 23.0], [0.07, 16.78, 22.88], [2.83, 0.67, 22.97], [3.29, 5.0, 22.6], [2.36, 9.73, 21.54], [2.89, 12.56, 22.99], [3.01, 16.68, 22.89], [5.64, 0.66, 22.92], [6.07, 5.73, 0.18], [5.98, 9.55, 0.02], [5.87, 12.32, 22.56], [5.81, 16.92, 22.61], [6.15, -0.82, 20.42], [6.05, 14.71, 20.44], [5.92, 9.85, 20.38], [5.83, 4.63, 20.53], [1.69, 17.09, 20.41], [1.72, 12.2, 20.11], [1.8, 7.1, 20.4], [1.35, 2.23, 20.61], [6.41, 18.18, 21.43], [6.56, 13.49, 21.38], [6.09, 8.53, 21.29], [6.87, 3.85, 21.57], [2.34, 15.92, 21.35], [2.2, 10.68, 20.13], [2.33, 6.0, 21.45], [1.42, 0.97, 21.67], [5.23, 15.69, 21.45], [5.42, 11.06, 21.35], [4.89, 5.3, 21.72], [5.48, 0.41, 21.19], [1.46, 12.82, 21.64], [1.16, 8.38, 21.2], [1.01, 3.58, 21.42], [0.73, 17.83, 21.5], [7.41, 20.07, 0.19], [7.31, 3.6, 0.29], [7.67, 7.64, 0.39], [7.73, 11.6, 0.33], [7.57, 15.77, 0.08], [1.77, 19.88, 0.2], [2.13, 4.27, 0.26], [1.57, 7.4, 0.3], [1.76, 11.62, 0.53], [1.49, 14.75, 22.98], [4.41, 19.92, 0.24], [4.51, 3.78, 0.38], [3.17, 9.55, 0.44], [4.38, 11.6, 0.14], [4.62, 15.63, 0.08], [0.36, 3.66, 2.02], [0.37, 7.71, 2.26], [0.28, 11.73, 2.33], [0.33, 15.74, 1.97], [0.27, 19.82, 2.04], [3.12, 3.6, 2.24], [3.2, 7.75, 2.05], [3.26, 11.7, 2.26], [3.17, 15.75, 1.95], [3.12, 19.82, 2.11], [6.0, 3.67, 2.19], [6.0, 7.66, 2.07], [6.05, 11.72, 2.08], [6.05, 15.76, 1.98], [6.0, 19.86, 2.05], [0.32, 5.66, 4.12], [0.28, 9.72, 4.21], [0.29, 13.76, 4.15], [0.27, 17.78, 3.91], [0.27, 1.61, 4.06], [3.17, 5.66, 4.14], [3.21, 9.72, 4.19], [3.2, 13.76, 4.12], [3.18, 17.78, 3.94], [3.14, 1.59, 4.11], [6.02, 5.65, 4.08], [6.06, 9.71, 4.16], [6.04, 13.76, 4.08], [6.03, 17.79, 3.96], [6.03, 1.61, 4.09], [0.31, 7.7, 6.13], [0.28, 11.75, 6.28], [0.36, 15.77, 6.06], [0.28, 19.84, 6.07], [0.3, 3.65, 6.14], [3.19, 7.69, 6.14], [3.2, 11.76, 6.24], [3.12, 15.77, 6.05], [3.13, 19.84, 6.05], [3.13, 3.63, 6.13], [6.01, 7.68, 6.12], [6.05, 11.77, 6.27], [6.03, 15.77, 6.07], [6.04, 19.83, 6.05], [6.05, 3.63, 6.15], [0.3, 9.7, 8.18], [0.28, 13.75, 8.34], [0.36, 17.81, 7.96], [0.28, 1.63, 8.16], [0.32, 5.71, 8.09], [3.16, 9.74, 8.16], [3.23, 13.76, 8.23], [3.07, 17.82, 7.94], [3.13, 1.6, 8.06], [3.15, 5.66, 8.15], [6.04, 9.7, 8.17], [6.04, 13.88, 8.38], [6.02, 17.8, 7.97], [6.06, 1.57, 8.12], [6.06, 5.65, 8.09], [0.32, 11.69, 10.31], [0.2, 15.95, 10.25], [0.13, -0.32, 10.38], [0.5, 3.54, 10.95], [0.92, 8.02, 12.23], [3.25, 11.61, 10.37], [3.29, 15.9, 10.41], [3.24, -0.39, 10.18], [3.23, 3.68, 10.46], [3.05, 7.62, 10.4], [6.01, 11.53, 10.61], [6.01, 17.65, 11.67], [5.63, 1.02, 11.96], [5.97, 3.58, 10.04], [5.99, 7.74, 10.21], [4.51, 17.2, 12.5], [4.61, 12.35, 11.63], [4.98, 6.79, 13.16], [4.48, 1.67, 13.1], [0.06, 15.3, 11.88], [0.42, 9.48, 13.0], [0.73, 4.07, 12.69], [0.23, -0.47, 12.31], [7.16, 17.3, 12.93], [7.62, 11.52, 11.72], [7.18, 5.55, 12.43], [7.13, 1.48, 12.73], [3.16, 14.53, 11.64], [2.74, 7.9, 12.31], [3.73, 4.11, 12.24], [2.73, 19.13, 12.97], [8.17, 16.1, 13.17], [8.13, 10.8, 13.15], [8.43, 5.16, 13.4], [8.26, 0.6, 13.43], [3.96, 13.5, 12.64], [3.84, 7.8, 13.53], [4.06, 3.12, 13.5], [3.96, 18.28, 13.54], [5.19, 19.31, 13.86], [5.12, 14.3, 13.47], [4.45, 9.24, 13.94], [5.35, 4.13, 13.95], [0.96, 17.09, 13.64], [0.41, 11.98, 13.85], [0.65, 6.63, 13.78], [0.84, 1.56, 13.99], [7.58, 15.07, 14.28], [6.8, 10.42, 13.95], [7.76, 4.7, 14.8], [7.61, -0.23, 14.67], [2.97, 12.71, 13.68], [3.03, 7.21, 14.8], [2.97, 3.05, 14.68], [3.37, 17.49, 14.84], [6.13, -0.65, 15.15], [6.1, 14.56, 14.75], [5.72, 9.64, 14.86], [6.26, 4.41, 15.31], [1.79, 17.28, 15.1], [1.78, 12.18, 14.69], [1.5, 6.96, 15.22], [1.77, 2.08, 15.19], [6.16, 18.27, 16.03], [6.22, 13.15, 15.52], [6.3, 8.29, 15.56], [6.17, 3.1, 16.2], [1.47, 15.91, 15.82], [2.07, 10.77, 15.45], [1.46, 5.68, 16.18], [2.31, 0.75, 15.92], [5.51, 15.67, 15.76], [5.29, 10.68, 16.0], [5.7, 5.71, 16.06], [5.44, 0.56, 15.96], [1.54, 13.28, 15.83], [0.96, 8.34, 15.87], [0.99, 3.0, 16.27], [1.21, 18.55, 15.89], [5.8, 16.9, 16.79], [5.72, 12.1, 16.64], [6.04, 7.17, 16.7], [5.68, 1.77, 16.98], [1.55, 14.6, 16.74], [1.56, 9.7, 16.57], [1.26, 4.35, 17.1], [1.77, -0.47, 16.82], [4.49, 17.08, 17.72], [4.39, 12.61, 17.4], [4.78, 7.55, 17.61], [4.28, 2.12, 17.71], [0.24, 14.62, 17.69], [0.37, 10.29, 17.48], [-0.09, 4.62, 17.97], [0.53, 0.01, 17.72], [7.14, 16.61, 17.65], [6.92, 11.93, 17.69], [7.39, 7.01, 17.58], [6.82, 1.36, 18.02], [2.92, 14.73, 17.58], [2.84, 9.3, 17.46], [2.6, 4.17, 18.03], [3.03, -0.96, 17.66], [8.19, 15.82, 18.56], [8.05, 11.14, 18.52], [7.96, 5.97, 18.68], [8.09, 0.7, 18.75], [3.86, 13.72, 18.43], [3.86, 8.57, 18.46], [3.62, 3.14, 18.77], [3.91, 18.32, 18.61], [5.21, 19.07, 19.16], [5.13, 14.39, 19.15], [4.8, 9.63, 19.22], [4.86, 3.88, 19.5], [0.84, 16.72, 19.08], [0.35, 12.27, 19.27], [0.65, 6.58, 19.42], [0.22, 1.93, 19.51], [7.43, 15.34, 19.89], [7.33, 10.19, 19.61], [6.75, 5.65, 19.7], [7.6, -0.41, 19.8], [2.91, 13.11, 19.56], [3.05, 7.69, 19.56], [2.79, 2.32, 19.88], [2.97, 17.91, 19.85], [5.31, 5.33, 12.31], [1.36, 18.37, 12.22], [7.42, 1.65, 1.99], [7.56, 5.66, 2.06], [7.48, 9.67, 2.05], [7.43, 13.75, 1.93], [7.37, 17.81, 1.77], [1.72, 1.56, 2.05], [1.76, 5.71, 2.17], [1.69, 9.74, 2.31], [1.76, 13.71, 2.11], [1.74, 17.77, 1.9], [4.57, 1.61, 2.06], [4.48, 5.68, 2.05], [4.72, 9.72, 2.19], [4.69, 13.74, 1.84], [4.66, 17.79, 1.84], [7.48, 3.64, 4.08], [7.43, 7.66, 4.09], [7.43, 11.76, 4.25], [7.46, 15.77, 4.0], [7.45, 19.82, 4.05], [1.68, 3.63, 4.14], [1.8, 7.7, 4.15], [1.76, 11.73, 4.26], [1.75, 15.76, 3.97], [1.68, 19.82, 4.05], [4.59, 3.62, 4.15], [4.61, 7.67, 4.06], [4.66, 11.74, 4.23], [4.62, 15.78, 4.0], [4.6, 19.81, 4.04], [7.46, 5.68, 6.09], [7.45, 9.7, 6.19], [7.47, 13.77, 6.26], [7.49, 17.77, 5.98], [7.47, 1.63, 6.14], [1.74, 5.69, 6.13], [1.74, 9.74, 6.19], [1.73, 13.74, 6.24], [1.71, 17.83, 5.88], [1.68, 1.61, 6.13], [4.6, 5.64, 6.15], [4.62, 9.73, 6.21], [4.63, 13.77, 6.2], [4.57, 17.81, 6.0], [4.6, 1.62, 6.11], [7.43, 7.66, 8.09], [7.36, 11.79, 8.41], [7.6, 15.81, 8.03], [7.48, 19.84, 8.09], [7.54, 3.68, 8.18], [1.79, 7.71, 8.11], [1.78, 11.8, 8.29], [1.76, 15.7, 8.35], [1.68, 19.87, 8.14], [1.72, 3.64, 8.18], [4.56, 7.68, 8.14], [4.65, 11.76, 8.3], [4.45, 15.82, 8.06], [4.56, 19.83, 8.0], [4.52, 3.62, 8.13], [7.47, 9.58, 10.02], [7.48, 17.92, 9.78], [7.49, 1.73, 10.09], [0.3, 7.6, 10.09], [1.73, 9.7, 10.04], [1.89, 13.64, 10.19], [1.7, 17.88, 9.97], [1.77, 1.65, 10.02], [1.67, 5.57, 10.01], [4.58, 9.63, 10.01], [6.03, 15.99, 9.79], [5.95, 19.81, 10.12], [4.56, 1.63, 9.92], [4.67, 5.71, 9.98], [4.52, 17.86, 9.76], [7.52, 5.68, 10.35]], "top_of_the_easiest_route_A": [[0.32, 1.73, 0.01], [-0.1, 4.44, 22.55], [0.33, 8.46, 22.94], [0.19, 12.48, 23.0], [0.07, 16.78, 22.88], [2.83, 0.67, 22.97], [3.29, 5.0, 22.6], [2.36, 9.73, 21.54], [2.89, 12.56, 22.99], [3.01, 16.68, 22.89], [5.64, 0.66, 22.92], [6.07, 5.73, 0.18], [5.98, 9.55, 0.02], [5.87, 12.32, 22.56], [5.81, 16.92, 22.61], [6.15, -0.82, 20.42], [6.05, 14.71, 20.44], [5.92, 9.85, 20.38], [5.83, 4.63, 20.53], [1.69, 17.09, 20.41], [1.72, 12.2, 20.11], [1.8, 7.1, 20.4], [1.35, 2.23, 20.61], [6.41, 18.18, 21.43], [6.56, 13.49, 21.38], [6.09, 8.53, 21.29], [6.87, 3.85, 21.57], [2.34, 15.92, 21.35], [2.2, 10.68, 20.13], [2.33, 6.0, 21.45], [1.42, 0.97, 21.67], [5.23, 15.69, 21.45], [5.42, 11.06, 21.35], [4.89, 5.3, 21.72], [5.48, 0.41, 21.19], [1.46, 12.82, 21.64], [1.16, 8.38, 21.2], [1.01, 3.58, 21.42], [0.73, 17.83, 21.5], [7.41, 20.07, 0.19], [7.31, 3.6, 0.29], [7.67, 7.64, 0.39], [7.73, 11.6, 0.33], [7.57, 15.77, 0.08], [1.77, 19.88, 0.2], [2.13, 4.27, 0.26], [1.57, 7.4, 0.3], [1.76, 11.62, 0.53], [1.49, 14.75, 22.98], [4.41, 19.92, 0.24], [4.51, 3.78, 0.38], [3.17, 9.55, 0.44], [4.38, 11.6, 0.14], [4.62, 15.63, 0.08], [0.36, 3.67, 2.02], [0.38, 7.72, 2.26], [0.29, 11.74, 2.32], [0.33, 15.75, 1.98], [0.27, 19.83, 2.04], [3.12, 3.61, 2.24], [3.2, 7.75, 2.06], [3.26, 11.71, 2.25], [3.18, 15.76, 1.95], [3.11, 19.82, 2.11], [6.0, 3.68, 2.19], [6.0, 7.66, 2.08], [6.05, 11.72, 2.05], [6.06, 15.77, 1.99], [6.0, 19.88, 2.04], [0.32, 5.67, 4.14], [0.29, 9.73, 4.21], [0.3, 13.78, 4.11], [0.28, 17.79, 3.94], [0.28, 1.62, 4.06], [3.16, 5.68, 4.16], [3.22, 9.72, 4.19], [3.22, 13.77, 4.05], [3.16, 17.79, 3.94], [3.13, 1.61, 4.11], [6.03, 5.66, 4.1], [6.08, 9.71, 4.16], [6.06, 13.78, 3.98], [6.06, 17.81, 3.93], [6.03, 1.63, 4.08], [0.31, 7.72, 6.16], [0.31, 11.77, 6.25], [0.36, 15.79, 6.12], [0.28, 19.85, 6.09], [0.3, 3.69, 6.18], [3.2, 7.71, 6.15], [3.22, 11.71, 6.18], [3.23, 15.81, 6.11], [3.13, 19.9, 6.04], [3.11, 3.67, 6.14], [6.04, 7.69, 6.13], [6.07, 11.75, 6.23], [6.05, 15.79, 6.04], [6.04, 19.88, 6.02], [6.06, 3.67, 6.14], [0.3, 9.75, 8.2], [0.34, 13.8, 8.21], [0.29, 17.89, 8.04], [0.26, 1.65, 8.16], [0.28, 5.76, 8.22], [3.19, 9.74, 8.2], [3.34, 13.68, 7.92], [3.14, 17.98, 7.9], [3.12, 1.66, 8.06], [3.15, 5.71, 8.14], [6.09, 9.75, 8.16], [5.96, 13.92, 8.16], [5.92, 17.75, 7.89], [6.04, 1.64, 8.06], [6.08, 5.7, 8.11], [0.25, 11.78, 10.3], [0.1, 16.08, 10.31], [0.01, -0.34, 10.35], [0.36, 3.66, 10.6], [0.93, 8.03, 12.22], [3.28, 11.63, 10.36], [3.38, 16.39, 11.16], [3.23, -0.28, 10.15], [3.23, 3.75, 10.48], [3.12, 7.76, 10.42], [6.03, 11.8, 10.58], [5.92, 17.72, 11.68], [5.59, 1.15, 11.96], [5.98, 3.7, 10.04], [6.08, 7.71, 10.24], [4.32, 17.26, 12.52], [4.49, 12.46, 11.65], [4.96, 6.83, 13.18], [4.39, 1.7, 13.09], [-0.05, 15.37, 11.92], [0.44, 9.42, 13.1], [0.63, 4.19, 12.32], [0.14, -0.37, 12.31], [6.96, 17.26, 12.99], [7.64, 11.36, 11.71], [7.05, 5.6, 12.31], [7.04, 1.58, 12.82], [3.18, 14.74, 12.02], [2.75, 7.98, 12.3], [3.62, 4.15, 12.26], [2.62, 19.23, 13.15], [8.08, 16.16, 13.23], [8.15, 10.74, 13.18], [8.33, 5.19, 13.19], [8.19, 0.69, 13.45], [3.95, 13.54, 12.81], [3.81, 7.84, 13.55], [3.98, 3.16, 13.51], [3.85, 18.36, 13.65], [5.15, 19.28, 13.9], [5.2, 14.21, 13.59], [4.43, 9.28, 13.98], [5.28, 4.15, 13.94], [0.84, 17.18, 13.68], [0.42, 11.96, 13.83], [0.62, 6.6, 13.7], [0.77, 1.65, 14.0], [7.61, 15.11, 14.37], [6.8, 10.42, 14.0], [7.78, 4.59, 14.61], [7.59, -0.22, 14.67], [2.98, 12.69, 13.82], [2.96, 7.22, 14.78], [2.91, 3.07, 14.71], [3.29, 17.48, 14.9], [6.11, -0.64, 15.17], [6.16, 14.55, 14.86], [5.71, 9.65, 14.89], [6.3, 4.39, 15.22], [1.7, 17.27, 15.14], [1.75, 12.14, 14.74], [1.44, 6.93, 15.17], [1.73, 2.08, 15.21], [6.15, 18.28, 16.05], [6.32, 13.16, 15.65], [6.29, 8.31, 15.58], [6.22, 3.09, 16.14], [1.44, 15.85, 15.77], [2.02, 10.71, 15.48], [1.41, 5.63, 16.11], [2.26, 0.7, 15.87], [5.51, 15.67, 15.83], [5.28, 10.7, 16.03], [5.82, 5.7, 16.02], [5.42, 0.57, 15.97], [1.47, 13.22, 15.91], [0.9, 8.28, 15.88], [0.98, 2.96, 16.34], [1.15, 18.5, 16.0], [5.79, 16.91, 16.83], [5.72, 12.09, 16.71], [6.05, 7.16, 16.69], [5.68, 1.8, 16.96], [1.51, 14.58, 16.76], [1.52, 9.63, 16.58], [1.24, 4.36, 17.1], [1.73, -0.47, 16.84], [4.46, 17.11, 17.73], [4.38, 12.63, 17.4], [4.76, 7.49, 17.6], [4.27, 2.18, 17.66], [0.2, 14.63, 17.7], [0.35, 10.24, 17.51], [-0.1, 4.63, 17.96], [0.52, 0.06, 17.73], [7.12, 16.66, 17.7], [6.88, 11.87, 17.79], [7.39, 7.05, 17.61], [6.8, 1.39, 18.03], [2.89, 14.73, 17.59], [2.82, 9.23, 17.46], [2.59, 4.22, 18.03], [3.02, -0.93, 17.68], [8.18, 15.84, 18.58], [8.05, 11.1, 18.56], [7.96, 5.98, 18.69], [8.07, 0.73, 18.76], [3.84, 13.74, 18.44], [3.87, 8.54, 18.45], [3.61, 3.17, 18.75], [3.89, 18.34, 18.62], [5.21, 19.08, 19.16], [5.12, 14.41, 19.15], [4.83, 9.61, 19.19], [4.85, 3.89, 19.51], [0.84, 16.72, 19.08], [0.36, 12.26, 19.26], [0.66, 6.58, 19.42], [0.19, 1.95, 19.54], [7.43, 15.34, 19.91], [7.36, 10.17, 19.68], [6.75, 5.65, 19.7], [7.6, -0.4, 19.79], [2.91, 13.12, 19.58], [3.07, 7.69, 19.58], [2.77, 2.32, 19.85], [2.96, 17.93, 19.86], [5.24, 5.39, 12.29], [1.3, 18.52, 12.28], [7.42, 1.66, 1.99], [7.55, 5.67, 2.07], [7.49, 9.67, 2.05], [7.43, 13.75, 1.9], [7.38, 17.82, 1.77], [1.72, 1.58, 2.05], [1.77, 5.72, 2.18], [1.7, 9.74, 2.31], [1.76, 13.72, 2.09], [1.73, 17.78, 1.9], [4.56, 1.61, 2.06], [4.5, 5.69, 2.06], [4.72, 9.73, 2.2], [4.71, 13.74, 1.8], [4.66, 17.8, 1.84], [7.5, 3.65, 4.09], [7.44, 7.67, 4.1], [7.43, 11.76, 4.21], [7.48, 15.79, 4.02], [7.46, 19.84, 4.04], [1.68, 3.64, 4.15], [1.8, 7.71, 4.17], [1.76, 11.76, 4.25], [1.76, 15.77, 3.98], [1.68, 19.81, 4.08], [4.58, 3.64, 4.16], [4.61, 7.68, 4.09], [4.69, 11.74, 4.18], [4.62, 15.8, 4.03], [4.6, 19.83, 4.02], [7.49, 5.69, 6.14], [7.48, 9.72, 6.17], [7.45, 13.79, 6.15], [7.46, 17.8, 5.99], [7.48, 1.65, 6.11], [1.72, 5.72, 6.18], [1.74, 9.73, 6.2], [1.76, 13.77, 6.14], [1.72, 17.81, 5.97], [1.66, 1.65, 6.12], [4.6, 5.66, 6.15], [4.64, 9.71, 6.22], [4.7, 13.73, 5.99], [4.61, 17.9, 5.89], [4.59, 1.68, 6.1], [7.44, 7.74, 8.13], [7.41, 11.87, 8.35], [7.56, 15.84, 8.12], [7.4, 19.86, 8.08], [7.54, 3.7, 8.22], [1.79, 7.76, 8.13], [1.8, 11.8, 8.29], [1.66, 19.93, 8.16], [1.71, 3.7, 8.27], [4.61, 7.72, 8.16], [4.67, 11.73, 8.27], [4.6, 19.91, 7.98], [4.53, 3.69, 8.11], [7.44, 9.65, 10.08], [7.36, 13.88, 9.96], [7.21, 17.89, 9.76], [7.36, 1.73, 10.03], [0.33, 7.7, 10.06], [1.71, 9.82, 10.08], [3.15, 14.35, 10.03], [1.73, 17.95, 10.07], [1.76, 1.69, 10.0], [1.76, 5.72, 10.03], [4.71, 9.7, 10.03], [5.58, 15.88, 9.66], [5.9, 19.87, 10.18], [4.58, 1.72, 9.9], [4.65, 5.77, 9.96], [4.5, 17.99, 9.74], [7.41, 5.68, 10.14], [1.97, 15.8, 8.49]]}, "notes_on_the_results": {"doubts": ["For W in place of Ni, with one Ni vacancy, at the interface: its route along [1-10] passes a form with an atom on another element's site, and such routes weren't sought systematically.", "At the interface a lone Ni vacancy's lowest route passes through antisites in r²SCAN. Those weren't sought systematically beside the guest, so the guest's barrier may be too high, and its values don't compare with that vacancy's."]}, "run_times": ["search for forms and paths on the learned potential PET-MAD, 2 runs (319 atoms): 90 to 24,953 s each on 16 vCPUs (Intel Xeon, Intel Xeon 6975P-C).", "r²SCAN relaxations of forms, paths and saddles in the DFT code, 27 runs (319 atoms): 23 to 474 s each on one H100.", "force constants on the learned potential PET-MAD, from which DFT's optimiser starts, 22 runs (319 atoms): 132 to 1,459 s each on 8 vCPUs (AMD EPYC, AMD EPYC 9755, Intel Xeon).", "search for forms and paths on the learned potential PET-MAD, 14 runs (127 to 319 atoms): 3 to 11,779 s each on 8 vCPUs (AMD EPYC, AMD EPYC 9755, Intel Xeon).", "r²SCAN single point, with a search for lower electronic states, in the DFT code, 20 runs (127 to 432 atoms): 36 to 248 s each on one H100.", "PBEsol stresses of the perfect crystal, for its lattice, in the DFT code (2 atoms): 5 s on 16 vCPUs (AMD EPYC).", "PBEsol single point, with a search for lower electronic states, in the DFT code, 6 runs (127 to 319 atoms): 22 to 47 s each on one H100.", "RPBE stresses of the perfect crystal, for its lattice, in the DFT code (2 atoms): 7 s on 16 vCPUs (AMD EPYC).", "RPBE single point, with a search for lower electronic states, in the DFT code, 6 runs (127 to 319 atoms): 23 to 60 s each on one H100.", "r²SCAN single point, with a search for lower electronic states, in the DFT code, 3 runs (128 to 320 atoms): 32 to 96 s each on one H200.", "PBEsol single point, with a search for lower electronic states, in the DFT code, 2 runs (128 to 320 atoms): 19 to 37 s each on one H200.", "RPBE single point, with a search for lower electronic states, in the DFT code, 2 runs (128 to 320 atoms): 20 to 40 s each on one H200.", "r²SCAN relaxations of forms, paths and saddles in the DFT code, 4 runs (127 atoms): 288 to 796 s each on 8 vCPUs (AMD EPYC 9755).", "r²SCAN relaxation (127 atoms): 172 s on 8 vCPUs (Intel Xeon).", "r²SCAN relaxation (431 atoms): 17 s on one H100."]}